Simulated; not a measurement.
{"material": "amorphous Al₉₅Si₅ oxynitride with 23% N", "family": "amorphous high-κ oxides", "design": {"base": "Al", "second": "Si", "second_percent": 5, "third": null, "third_percent": 0, "fourth": null, "fourth_percent": 0, "nitrogen": 23}, "nominal_atomic_percent": {"Al": 40.12, "N": 13.29, "O": 44.48, "Si": 2.11}, "method": "One cell of this glass, which learned potentials quenched from the melt and DFT then relaxed. One cell's values scatter about the glass's. Springs kept the hot anions from pairing. So fast a quench leaves more disorder than a real glass has, and the composition may really crystallise or unmix. VASP then calculated the cells in r²SCAN+rVV10 at one k-point, without spin. A cell counts as relaxed if no force is over 0.15 eV/Å. A learned potential proposes how the ions follow a strain or a field, and directions in which it slides are pinned. That can leave one cell's modulus a fifth too high. The moduli are Voigt's averages, an upper bound. Neighbours are counted within 1.32 times the cation's usual distance to its three nearest anions, and their means are over the cations. The mean bond length averages each kind of bond's median. The formation energy is from the elements' crystals and molecules, whose runs had their own cutoff and k-meshes, with no correction. The electrons' responses are plain r²SCAN's. The spectrum is of independent electrons on a finer mesh, with the empty bands raised by HSE06's shift. Tauc's line is fitted where α is 30,000 to 200,000 per cm, and no gap is given where it ends well below the cells' lowest transitions. The index is at 633 nm, from ε∞ in a finite field, with that spectrum's dispersion.", "check_against_measurements": {"summary": "Against measurements on dense films and bulk glasses of oxides and oxynitrides, this method's mean error, and its root-mean-square error in a change, were: density 1% low and 5% (45 cases); Young's modulus 18% low and 21% (29 cases); index 1% high and 3% (34 cases); dielectric constant κ 3% low and 37% (76 cases); Tauc gap 13% low and 23% (31 cases, and 1 with no value). Over amorphous materials of all sorts, they were 1% high and 2% for 50 bond lengths, and 1% high and 13% for 53 coordination numbers. No formation energy or thermal conductivity was compared.", "properties": {"density": {"bar": "met", "least_change_taken_as_resolved": "12%"}, "Young's modulus": {"bar": "missed, with an error in a change of 21% (23% among films), against a bar of 11% and 64% for predicting no change", "least_change_taken_as_resolved": "26%"}, "refractive index": {"bar": "missed, with an error in a change of 4.1% among films, against a bar of 3.5% and 19% for predicting no change", "least_change_taken_as_resolved": "7%"}, "dielectric constant κ": {"bar": "missed, with an error in a change of 37% (45% among films), against a bar of 15% and 90% for predicting no change", "least_change_taken_as_resolved": "57%"}, "Tauc gap": {"bar": "missed, with an error in a change of 23%, against a bar of 9% and 39% for predicting no change", "least_change_taken_as_resolved": "26%"}, "mean bond length": {"bar": "missed, with an error in a change of 2.7% among films, against a bar of 2% and 22% for predicting no change", "least_change_taken_as_resolved": "4%"}, "mean coordination number": {"bar": "missed, with an error in a change of 13% (15% among films), against a bar of 10% and 69% for predicting no change", "least_change_taken_as_resolved": "17%"}}}, "atoms_in_the_cell": {"Al": 39, "N": 13, "O": 43, "Si": 2}, "density_g_per_cm3": 3.11, "youngs_modulus_gpa": 181.686, "mean_coordination": 4.366, "mean_bond_length_angstrom": 1.825, "formation_energy_ev_per_atom": -2.69, "bulk_modulus_gpa": 141.381, "shear_modulus_gpa": 70.65, "failures": [], "structure_from_the_learned_potential": {"cubic_cell_side_angstrom": 10.19, "positions_angstrom": {"Al": [[2.846, 4.501, 8.695], [6.155, 3.409, 1.785], [0.372, 1.367, 5.075], [8.682, 5.238, 8.29], [4.217, 8.876, 2.69], [0.689, 8.602, 4.928], [6.22, 0.799, 3.193], [7.557, 9.839, 8.496], [8.421, 7.395, 0.191], [3.352, 4.828, 1.602], [5.685, 0.582, 6.589], [5.125, 7.77, 7.512], [5.78, 1.264, 9.859], [6.707, 7.815, 2.123], [7.569, 5.15, 3.36], [2.592, 9.667, 6.763], [1.472, 3.559, 2.938], [9.435, 8.499, 7.459], [9.371, 1.949, 7.655], [4.245, 3.573, 5.808], [3.576, 1.53, 1.633], [1.982, 7.103, 6.905], [2.207, 7.156, 3.35], [9.428, 7.784, 3.034], [1.12, 0.102, 2.46], [5.734, 5.586, 9.929], [7.938, 6.795, 5.755], [3.084, 0.921, 4.614], [8.254, 0.063, 1.303], [5.995, 3.486, 8.302], [2.725, 10.116, 9.767], [9.276, 2.0, 2.909], [2.15, 5.273, 4.907], [8.223, 10.046, 5.232], [2.004, 2.206, 7.814], [5.053, 6.578, 4.673], [7.084, 2.857, 5.06], [9.279, 4.861, 1.309], [0.587, 2.201, 0.351]], "N": [[2.295, 5.326, 3.007], [1.654, 10.146, 5.273], [0.973, 8.492, 2.973], [0.033, 3.37, 1.747], [8.884, 8.237, 4.983], [9.12, 3.78, 7.271], [6.645, 0.925, 5.026], [1.543, 6.952, 5.146], [8.265, 5.19, 5.049], [5.891, 9.335, 2.588], [8.416, 8.47, 1.704], [8.969, 2.63, 4.739], [8.637, 0.132, 7.074]], "O": [[2.505, 0.555, 8.182], [5.924, 3.417, 6.39], [5.077, 4.873, 1.332], [1.912, 0.838, 0.865], [4.614, 4.485, 8.877], [0.954, 8.524, 7.215], [1.99, 5.64, 7.718], [5.936, 1.582, 8.087], [2.779, 5.703, 0.099], [4.248, 0.595, 0.172], [0.698, 1.908, 6.731], [7.645, 4.388, 1.701], [2.427, 8.427, 9.589], [9.265, 5.836, 9.961], [6.395, 6.564, 3.433], [9.46, 0.342, 4.051], [2.845, 3.134, 1.737], [6.042, 9.276, 7.667], [1.792, 3.097, 9.332], [4.716, 7.084, 9.176], [9.869, 0.742, 1.57], [3.218, 0.194, 2.915], [3.957, 5.269, 5.307], [3.871, 7.711, 3.97], [3.51, 2.595, 4.58], [3.481, 8.103, 6.995], [6.981, 4.985, 8.727], [6.051, 7.032, 6.122], [9.666, 1.678, 9.317], [0.842, 4.11, 4.949], [6.738, 6.897, 0.549], [4.066, 0.329, 6.014], [6.392, 3.72, 3.663], [6.19, 2.891, 10.183], [3.668, 7.691, 1.486], [8.769, 6.787, 7.337], [3.189, 3.293, 7.197], [5.181, 1.919, 2.245], [9.172, 6.08, 2.616], [1.185, 1.787, 3.462], [7.654, 1.436, 2.333], [8.667, 8.564, 9.082], [7.145, 0.207, 10.099]], "Si": [[9.416, 4.063, 5.566], [3.346, 7.25, 10.144]]}}, "structure_relaxed_by_dft": {"cubic_cell_side_angstrom": 10.184, "positions_angstrom": {"Al": [[2.846, 4.492, 8.701], [6.153, 3.415, 1.778], [0.367, 1.364, 5.076], [8.676, 5.238, 8.283], [4.214, 8.873, 2.694], [0.687, 8.587, 4.937], [6.213, 0.809, 3.189], [7.552, 9.841, 8.486], [8.417, 7.39, 0.186], [3.357, 4.823, 1.61], [5.668, 0.595, 6.586], [5.123, 7.767, 7.499], [5.783, 1.278, 9.867], [6.696, 7.807, 2.113], [7.565, 5.144, 3.358], [2.583, 9.66, 6.756], [1.478, 3.557, 2.93], [9.431, 8.501, 7.459], [9.366, 1.944, 7.653], [4.245, 3.579, 5.809], [3.568, 1.526, 1.624], [1.98, 7.095, 6.911], [2.197, 7.141, 3.363], [9.415, 7.78, 3.035], [1.113, 0.096, 2.485], [5.731, 5.578, 9.921], [7.924, 6.788, 5.751], [3.064, 0.939, 4.604], [8.253, 0.069, 1.296], [6.0, 3.487, 8.296], [2.713, 10.104, 9.759], [9.276, 2.002, 2.908], [2.151, 5.262, 4.908], [8.215, 10.034, 5.22], [2.005, 2.202, 7.81], [5.047, 6.574, 4.665], [7.085, 2.856, 5.059], [9.276, 4.856, 1.312], [0.587, 2.182, 0.362]], "N": [[2.301, 5.315, 3.014], [1.646, 10.138, 5.259], [0.972, 8.475, 2.971], [0.033, 3.361, 1.746], [8.869, 8.225, 4.966], [9.114, 3.772, 7.277], [6.64, 0.928, 5.026], [1.544, 6.945, 5.151], [8.25, 5.172, 5.055], [5.898, 9.33, 2.6], [8.41, 8.468, 1.696], [8.967, 2.623, 4.743], [8.648, 0.124, 7.061]], "O": [[2.495, 0.549, 8.173], [5.924, 3.414, 6.388], [5.076, 4.869, 1.329], [1.91, 0.829, 0.872], [4.61, 4.475, 8.878], [0.956, 8.524, 7.205], [1.991, 5.647, 7.746], [5.927, 1.585, 8.086], [2.779, 5.699, 0.112], [4.238, 0.609, 0.151], [0.698, 1.908, 6.728], [7.643, 4.387, 1.701], [2.405, 8.412, 9.582], [9.257, 5.828, 9.955], [6.39, 6.558, 3.429], [9.456, 0.34, 4.044], [2.849, 3.128, 1.732], [6.044, 9.274, 7.648], [1.792, 3.086, 9.334], [4.709, 7.076, 9.156], [9.866, 0.745, 1.579], [3.22, 0.2, 2.913], [3.96, 5.272, 5.309], [3.865, 7.701, 3.961], [3.504, 2.612, 4.573], [3.479, 8.103, 6.99], [6.972, 4.999, 8.706], [6.047, 7.028, 6.115], [9.672, 1.648, 9.312], [0.835, 4.113, 4.952], [6.731, 6.892, 0.542], [4.051, 0.344, 6.006], [6.391, 3.709, 3.658], [6.215, 2.906, 10.17], [3.694, 7.707, 1.466], [8.773, 6.786, 7.326], [3.182, 3.297, 7.19], [5.184, 1.915, 2.214], [9.166, 6.073, 2.624], [1.19, 1.791, 3.469], [7.652, 1.433, 2.333], [8.663, 8.564, 9.076], [7.143, 0.214, 10.09]], "Si": [[9.415, 4.058, 5.575], [3.345, 7.244, 10.133]]}}, "run_times": ["melt and quench on the learned potential PET-MAD-S 1.6 (with VASP's single points, to correct its pressure), 6 runs (97 to 102 atoms): 5,047 to 8,960 s each on 4 vCPUs (AMD EPYC, Intel Xeon).", "r²SCAN+rVV10 relaxation in VASP, 6 runs (97 to 102 atoms): 198 to 331 s each on 16 vCPUs (AMD EPYC, Intel Xeon).", "r²SCAN response to a field in VASP, 4 runs (97 to 102 atoms): 480 to 794 s each on 16 vCPUs (AMD EPYC, Intel Xeon).", "r²SCAN+rVV10 force constants in VASP, 4 runs (97 to 102 atoms): 273 to 599 s each on 16 vCPUs (AMD EPYC, Intel Xeon).", "r²SCAN+rVV10 elastic constants in VASP, 6 runs (97 to 102 atoms): 504 to 817 s each on 16 vCPUs (AMD EPYC, Intel Xeon).", "HSE06 levels in VASP, 4 runs (97 to 102 atoms): 71 to 118 s each on 16 vCPUs (AMD EPYC, Intel Xeon).", "r²SCAN optical spectrum in VASP, 4 runs (97 to 102 atoms): 340 to 573 s each on 16 vCPUs (AMD EPYC, Intel Xeon)."]}